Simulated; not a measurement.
{"formula": "Y4PdSeS2", "space_group": "P2/m", "property": "plasma frequency and Fermi velocity", "method": {"name": "r²SCAN", "program": "The DFT code and BoltzTraP2 26.3.1", "known_error": "In our tests on 28 metals, its plasma frequencies missed the measured ones by 13% in the median and were mostly too high, most of all in the magnets Fe and FeSn, at 1.7 and 2.6 times the measured."}, "notes": ["BoltzTraP2 interpolated the bands from 846 irreducible k-points. The sums over the Fermi surface are at 300 K, without spin–orbit coupling. The plasma frequency is Drude's, unscreened. All electrons are taken to have one mean free path λ, which isn't calculated. Correlations that make electrons heavier are left out."], "structure": {"cell": {"a": 6.965, "b": 3.936, "c": 6.985, "beta": 108.92}, "sites": [["Y", "2m", 0.2427, 0, 0.7376], ["Y", "2n", 0.2448, 0.5, 0.2532], ["Pd", "1a", 0, 0, 0], ["Se", "1e", 0.5, 0.5, 0], ["S", "1f", 0, 0.5, 0.5], ["S", "1g", 0.5, 0, 0.5]], "relaxed_in": "r²SCAN", "starting_structure": "a calculated one from the Alexandria database"}, "values": {"plasma_frequency_eV": 3.02, "rms_fermi_velocity_1e5_m_per_s": 4.13, "resistivity_times_mean_free_path_1e-16_ohm_m2": 23.7, "lowest_plasma_frequency_eV": 2.76, "highest_plasma_frequency_eV": 3.47, "resistivity_times_mean_free_path_along_best_axis_1e-16_ohm_m2": 19.0, "resistivity_times_mean_free_path_along_worst_axis_1e-16_ohm_m2": 27.0}, "ground_state": {"method": "r²SCAN", "program": "dft", "energy_above_hull_meV_per_atom": 46, "magnetic_order": "none"}, "notes_on_the_results": {"notes": ["The plasma frequency is 3.47 eV at 10° from [101], 2.77 along b and 2.76 at 10° from [10−1], with a root mean square of 3.02. On their own k-mesh, these sums have 0.46 states per eV and atom at the Fermi level.", "The resistivity times λ is 19.0 × 10⁻¹⁶ Ω m² at 14° from [101] and 27.0 across that direction, with a harmonic mean of 23.7."]}, "run_times": {"this_property": ["r²SCAN single point with band energies, 5 runs (8 atoms, 250 k-points): from 7 s (bands at 113 k-points) to 17 s (bands at 846 k-points) on 16 vCPUs (AMD EPYC), summing to 62 s.", "BoltzTraP2, band interpolation and Boltzmann transport, 3 runs (8 atoms, 4 bands): from 4 s (113 irreducible k-points) to 6 s (846 irreducible k-points) on 4 vCPUs (AMD EPYC), summing to 14 s.", "Together these used 17 vCPU-minutes."]}}